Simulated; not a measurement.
{"formula": "Mg5Pd6Si", "space_group": "Cmmm", "property": "relaxed structure and formation energy", "method": {"name": "r²SCAN", "program": "dft", "known_error": "On alloys and other crystals with few anions or none in our tests, it missed measured formation enthalpies by 0.05 eV per atom and volumes by 1.5% on average. Its competing phases and elements may have used any of our builds. Put on one zero, their energies agreed within 0.13 meV per atom in nine of ten, but about one magnetic run in fifty ended in another state."}, "notes": ["A learned potential took the relaxation's first steps, and DFT finished it. No distortion of lower symmetry was looked for, except any that an order of spins or orbitals brings, so the crystal may be unstable against one.", "The hull is built from a list of measured and predicted phases of these elements, in the same method. Most of those were relaxed by a learned potential and then loosely by DFT, which in a few left the potential's cell as it was.", "In our tests the cohesive energies of 22 transition metals missed by 0.4 eV per atom on average, and a compound carries its elements' errors in proportion.", "The states at the Fermi level are averaged over about 0.1 eV.", "A label such as Mg1 counts that element's sites, in the structure's order.", "The formation energy is relative to hcp Mg, fcc Pd (ferromagnetic in r²SCAN, unlike the real metal; the moments lower that metal by about 10 meV per Pd atom) and diamond Si.", "Our list of phases has no other structure of this formula, so none was compared."], "structure": {"cell": {"a": 4.459, "b": 13.365, "c": 6.158}, "sites": [["Mg", "2a", 0, 0, 0], ["Mg", "4i", 0, 0.3305, 0], ["Mg", "4j", 0, 0.3287, 0.5], ["Pd", "4l", 0, 0.5, 0.2667], ["Pd", "8n", 0, 0.1563, 0.2605], ["Si", "2d", 0, 0, 0.5]], "relaxed_in": "r²SCAN", "before_relaxation": {"source": "a calculated one from the Alexandria database", "space_group": "Cmmm", "cell": {"a": 4.492, "b": 13.514, "c": 6.206}, "sites": [["Mg", "2a", 0, 0, 0], ["Mg", "4i", 0, 0.3306, 0], ["Mg", "4j", 0, 0.3279, 0.5], ["Pd", "4l", 0, 0.5, 0.2676], ["Pd", "8n", 0, 0.1558, 0.2598], ["Si", "2d", 0, 0, 0.5]]}}, "values": {"formation_energy_eV_per_atom": -0.697, "energy_above_hull_meV_per_atom": 10, "cohesive_energy_eV_per_atom": 3.85, "band_gap_eV": 0.0, "states_at_fermi_level_per_eV_per_atom": 0.37, "unenhanced_sommerfeld_coefficient_mJ_per_K2_per_mol_of_atoms": 0.88, "density_g_per_cm3": 7.13, "volume_Å3_per_atom": 15.29, "magnetic_order": "none", "dimensions_of_bonding": 3, "is_polar": false, "nearest_neighbours_Å": {"Pd–Si": 2.56, "Mg–Pd": 2.63}, "neighbours": {"Mg1": "8 Pd (4 at 2.63 and 4 at 2.77 Å), 2 Si at 3.08 Å and 4 Mg at 3.18 Å", "Mg2": "8 Pd (4 at 2.75, 2 at 2.80 and 2 at 2.83 Å) and 6 Mg (2 at 3.08, 2 at 3.10 and 2 at 3.18 Å)", "Mg3": "8 Pd (4 at 2.68, 2 at 2.70 and 2 at 2.74 Å) and 4 Mg (2 at 3.07 and 2 at 3.08 Å)", "Pd1": "2 Si at 2.65 Å, 6 Mg (2 at 2.70, 2 at 2.77 and 2 at 2.80 Å) and 6 Pd (1 at 2.87, 4 at 3.06 and 1 at 3.28 Å)", "Pd2": "1 Si at 2.56 Å, 7 Mg at 2.63 to 2.83 Å and 3 Pd (1 at 2.95 and 2 at 3.06 Å)", "Si": "8 Pd (4 at 2.56 and 4 at 2.65 Å) and 2 Mg at 3.08 Å [4 more Mg at 3.20 Å]"}, "lowest_mixture_of_other_formulas": [{"formula": "MgPd", "space_group": "Pm-3m", "share_of_atoms": 0.667, "formation_energy_eV_per_atom": -0.717, "structure_is_from": "the Materials Project"}, {"formula": "MgPd2Si", "space_group": "Cmcm", "share_of_atoms": 0.333, "formation_energy_eV_per_atom": -0.687, "structure_is_from": "OQMD"}], "energy_above_that_mixture_meV_per_atom": 10}, "notes_on_the_results": {"notes": ["The relaxed crystal is itself among the listed phases, one from Alexandria.", "No lower state came from starting with parallel spins."]}, "run_times": {"relaxation_and_ground_state": ["The learned potential PET-MAD, first guess at the structure, which DFT may not use (12 atoms): 12 s on 4 vCPUs (Intel Xeon).", "r²SCAN single point, 5 runs (12 atoms): from 11 s (200 k-points, light settings) to 28 s (480 k-points) on 4 vCPUs (AMD EPYC), summing to 94 s.", "r²SCAN relaxation, 2 runs (12 atoms): 8 s (192 k-points, 5 steps) and 20 s (480 k-points, 6 steps) on 16 vCPUs (AMD EPYC).", "r²SCAN single point with band energies (12 atoms, 270 k-points, bands at 204 k-points): 11 s on 16 vCPUs (AMD EPYC).", "Together these used 17 vCPU-minutes."]}}